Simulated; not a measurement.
{"material": "amorphous SiO₂/largely crystalline HfO₂ with an oxide layer of 50% Ag and 50% Sr, at 10.9×10¹⁴ cations/cm²", "family": "thinner and thicker dipole layers between amorphous silica and largely crystalline hafnia", "design": {"dopant": "Ag", "codopant": "Sr", "share": 50, "cations": 12}, "added_cations_1e14_per_cm2": {"Ag": 5.44, "Sr": 5.44}, "method": "Learned potentials made this structure. NEP89 quenched the two films, and PET-MAD relaxed them, and then, with every mass set to 25 u, melted the middle of the stack at 5000 K, held it at 3200 K for 4.5 ps, cooled it to 1400 K in 9 ps and then to 100 K, and relaxed it. r²SCAN at 500 eV (PAW, Γ point, dipole correction) then relaxed it for up to 12 steps, towards 0.12 eV/Å. Atoms tagged 0 stayed where the potentials put them, and those tagged 2 moved as one body. The undoped stacks' and crystalline oxides' values were calculated beforehand in the DFT code, with the same PAW files. A threshold shift is the vacuum step of a blank, which is the same stack with a layer of HfO₂, less this stack's. The blank's layer has as many cations as this one. What HSE06 adds to the blank is taken from a blank with eight. No cell was tested for whether bonds still join the silica to the hafnia.", "check_against_measurements": "At this dose the method failed its check. With La, Al and Y, mean shifts from the blank were 0.37 V off, where predicting no shift gives 0.29, though the three came out in the measured order. From the stack with no layer, which wasn't the check's zero, they were 0.20 V off. The measured values were interpolated or scaled from other doses, and the other elements and quantities are unchecked at this one. No measured shift was compared for Ag. Measured with Sr alone, in other stacks: the most negative of five caps of unknown dose (Kirsch et al., Applied Physics Letters, 2008), whose shifts were 0.25 to 0.6 V in size (Sivasubramani et al., VLSI Symposium 2007).", "limits": "There is no silicon channel, gate metal or fixed charge, and the layer was put at the interface by hand. The potentials have no explicit long-range electrostatics. PET-MAD's energies favour large dipoles more than r²SCAN's do, so it probably exaggerates differences between layers. The slab's free faces can set its gap. The melt's height is fixed by an assumed volume for each oxide, which the added thickness mostly repeats.", "note": "This is one small glass. Its step scatters from glass to glass by 0.6 to 1.2 V, depending on the layer, so only the mean of many is a prediction. A state's shares are as the DFT code divides it among the atoms, and another division would give other shares.", "zero_of_the_shifts": "The blank only adds HfO₂ to HfO₂, which should shift nothing, yet its vacuum step lies 0.41 ± 0.05 V from that of the stack with no layer, for an unknown cause. So the zero of these shifts is unsure by about that much, and those from the blank were mostly more negative than the measured ones.", "threshold_shift_of_all_cells_V": {"mean": -1.502, "standard_error": 0.084, "cells": 121, "mean_from_the_stack_with_no_layer": -1.075}, "r2SCAN": {"vacuum_step_hafnia_less_silica_eV": -1.043, "slab_gap_eV": 2.574, "highest_filled_state_shares": {"O": 0.46, "Si": 0.0, "Hf": 0.01, "Sr": 0.01, "Ag": 0.51}, "lowest_empty_state_shares": {"O": 0.39, "Si": 0.02, "Hf": 0.04, "Sr": 0.02, "Ag": 0.53}, "threshold_shift_V": -0.671, "largest_force_left_eV_per_angstrom": 0.118, "dopants": {"Ag": {"effective_coordination_number": 2.76, "oxygen_bond_angstrom": 2.239, "share_of_its_oxygens_on_Si": 0.67, "share_of_its_oxygens_on_Hf": 0.33}, "Sr": {"effective_coordination_number": 5.2, "oxygen_bond_angstrom": 2.53, "share_of_its_oxygens_on_Si": 0.41, "share_of_its_oxygens_on_Hf": 0.66}}, "Si_O_Si_bridges": 42, "oxygens_on_one_Si": 12, "O_O_bonds": 0}, "structure_from_the_learned_potentials": {"cell_angstrom": [10.5, 10.5, 30.0], "elements": "O Si Si O O Si Si O O Si O O O O O O Si Si O O O O O Si O O O O O Si O O Si Si Si O O O O O Si O Si O O Si O Si O O O O O O Si Si Si O Si O Si O O O O O Si Si Si O O O O O O O Hf O O Hf Hf O Hf O Hf O O Hf O O O Hf O O Hf O Hf O O Hf O O O O Hf O O O Hf Hf O O O Hf O Hf O Hf O O O Hf O Hf O Hf O O O Hf O O Hf O O Hf O Hf O O O Hf O O O O O O O Sr Sr Sr O Ag Ag Sr O Sr Sr O Ag O Ag Ag Ag", "tags": "011101101001001000001100111100000101100011010011010001100011010011011000122121121211212112122221111211222212211222212111211221121211122122112122111111111111111111111", "positions_angstrom": [[3.617, 1.126, 7.39], [10.066, 2.928, 11.079], [5.338, 3.559, 11.694], [7.349, 0.655, 9.741], [2.63, 7.328, 5.564], [6.872, 6.221, 11.864], [2.649, 2.504, 11.427], [6.095, 4.151, 5.801], [8.228, 8.381, 15.355], [1.507, 3.139, 6.186], [9.418, 0.23, 6.018], [1.689, 8.16, 9.87], [2.141, 4.634, 5.947], [0.182, 6.115, 6.01], [6.02, 3.1, 10.273], [10.441, 2.784, 5.854], [6.279, 2.517, 5.991], [1.749, 6.162, 6.34], [7.219, 9.412, 6.869], [8.988, 1.961, 7.94], [1.69, 10.145, 11.553], [5.533, 2.367, 12.787], [2.459, 2.173, 5.29], [8.832, 9.543, 6.97], [6.136, 4.836, 12.308], [3.934, 8.78, 10.799], [10.43, 6.529, 11.097], [1.856, 7.697, 12.448], [9.32, 8.074, 6.574], [2.61, 7.685, 8.659], [4.846, 8.746, 6.33], [6.202, 2.205, 7.59], [6.778, 5.261, 6.791], [8.28, 8.371, 13.735], [9.443, 6.507, 6.946], [9.803, 1.478, 10.298], [3.217, 3.171, 15.128], [1.699, 2.822, 7.781], [9.465, 6.393, 8.577], [7.808, 2.2, 5.539], [0.351, 6.997, 12.6], [5.697, 7.072, 11.186], [3.26, 8.761, 6.107], [9.687, 4.167, 10.088], [5.09, 1.649, 5.274], [9.194, 1.832, 6.316], [2.871, 1.742, 9.951], [2.334, 8.748, 11.255], [9.324, 9.931, 8.469], [7.955, 5.998, 10.715], [3.969, 6.852, 8.973], [2.619, 8.9, 7.585], [6.53, 4.688, 8.291], [2.868, 1.709, 12.792], [3.722, 4.046, 16.442], [3.077, 2.262, 8.417], [6.088, 8.315, 7.237], [6.265, 6.781, 6.746], [9.425, 5.769, 10.085], [1.151, 3.096, 11.39], [3.602, 1.123, 5.76], [3.74, 3.753, 11.455], [8.343, 5.433, 6.446], [1.749, 6.509, 7.947], [9.853, 8.188, 13.171], [0.294, 5.758, 13.604], [5.746, 3.326, 8.668], [8.756, 0.88, 9.133], [4.946, 7.773, 9.977], [5.972, 8.356, 8.869], [3.092, 10.142, 5.257], [4.138, 3.494, 8.518], [1.553, 8.47, 15.661], [0.329, 7.924, 22.72], [0.378, 9.675, 24.674], [9.232, 7.683, 19.695], [1.744, 9.674, 23.2], [3.858, 2.936, 17.638], [3.897, 9.727, 17.573], [6.992, 2.667, 23.218], [0.422, 7.939, 20.531], [5.581, 0.922, 22.73], [4.324, 1.702, 14.307], [5.272, 4.428, 16.165], [9.584, 4.418, 24.31], [5.791, 1.578, 15.705], [8.436, 9.671, 24.74], [0.181, 4.176, 20.543], [1.641, 2.625, 21.101], [8.104, 4.417, 22.931], [9.094, 6.319, 17.168], [6.992, 6.168, 23.218], [3.179, 9.672, 24.734], [8.438, 6.171, 24.74], [1.743, 2.673, 23.197], [6.91, 9.832, 20.963], [6.02, 8.116, 20.468], [4.094, 4.165, 20.123], [3.608, 10.39, 14.641], [6.996, 9.669, 23.213], [1.535, 9.679, 21.079], [4.128, 8.244, 20.065], [5.622, 2.667, 24.69], [5.577, 4.416, 22.732], [1.742, 6.174, 23.199], [2.858, 7.924, 22.916], [1.244, 6.118, 20.916], [8.107, 7.919, 22.926], [9.582, 7.92, 24.31], [5.995, 4.316, 20.521], [1.291, 3.896, 18.883], [5.578, 7.912, 22.731], [8.437, 2.667, 24.743], [9.584, 0.92, 24.309], [5.623, 6.165, 24.69], [3.442, 8.857, 15.875], [0.327, 4.422, 22.718], [3.036, 9.826, 19.342], [4.012, 0.952, 19.926], [6.646, 6.211, 20.983], [0.38, 2.673, 24.675], [6.544, 2.993, 17.022], [1.618, 0.918, 18.95], [4.325, 4.421, 24.312], [5.622, 9.669, 24.681], [2.995, 2.565, 19.411], [6.669, 7.716, 18.631], [2.861, 0.921, 22.914], [9.031, 4.996, 20.08], [4.326, 7.92, 24.312], [7.158, 1.389, 18.315], [7.49, 6.917, 13.217], [0.429, 0.918, 20.575], [2.857, 4.426, 22.916], [0.378, 6.171, 24.676], [7.819, 1.056, 20.129], [0.332, 0.927, 22.718], [4.327, 0.92, 24.31], [9.517, 2.369, 20.469], [6.854, 2.628, 21.067], [8.109, 0.919, 22.923], [8.144, 6.234, 18.839], [3.18, 2.672, 24.726], [3.18, 6.174, 24.731], [9.186, 2.862, 12.423], [9.442, 10.347, 19.868], [7.975, 3.721, 16.052], [7.604, 9.638, 13.115], [6.676, 4.522, 18.634], [1.139, 10.223, 13.882], [2.944, 6.152, 19.038], [6.792, 6.264, 15.652], [1.522, 8.259, 18.892], [9.366, 4.695, 14.812], [1.109, 0.058, 9.284], [7.454, 1.085, 11.978], [2.791, 5.313, 16.748], [10.192, 8.942, 17.033], [6.454, 9.797, 16.663], [10.414, 0.798, 15.829], [9.707, 2.015, 14.321], [5.105, 7.897, 15.703], [0.601, 5.581, 16.792], [1.641, 4.237, 14.134], [0.426, 2.46, 17.124]]}, "structure_after_r2SCAN": {"cell_angstrom": [10.5, 10.5, 30.0], "elements": "O Si Si O O Si Si O O Si O O O O O O Si Si O O O O O Si O O O O O Si O O Si Si Si O O O O O Si O Si O O Si O Si O O O O O O Si Si Si O Si O Si O O O O O Si Si Si O O O O O O O Hf O O Hf Hf O Hf O Hf O O Hf O O O Hf O O Hf O Hf O O Hf O O O O Hf O O O Hf Hf O O O Hf O Hf O Hf O O O Hf O Hf O Hf O O O Hf O O Hf O O Hf O Hf O O O Hf O O O O O O O Sr Sr Sr O Ag Ag Sr O Sr Sr O Ag O Ag Ag Ag", "tags": "011101101001001000001100111100000101100011010011010001100011010011011000122121121211212112122221111211222212211222212111211221121211122122112122111111111111111111111", "positions_angstrom": [[3.617, 1.126, 7.39], [10.137, 2.882, 11.065], [5.395, 3.464, 11.684], [7.384, 0.658, 9.779], [2.63, 7.328, 5.564], [6.909, 6.115, 11.81], [2.706, 2.425, 11.402], [6.095, 4.151, 5.801], [8.382, 8.102, 15.3], [1.507, 3.139, 6.186], [9.418, 0.23, 6.018], [1.697, 8.161, 9.862], [2.141, 4.634, 5.947], [0.182, 6.115, 6.01], [6.06, 3.078, 10.246], [10.441, 2.784, 5.854], [6.279, 2.517, 5.991], [1.749, 6.162, 6.34], [7.219, 9.412, 6.869], [8.988, 1.961, 7.94], [1.697, 10.09, 11.545], [5.624, 2.23, 12.712], [2.459, 2.173, 5.29], [8.832, 9.543, 6.97], [6.169, 4.752, 12.31], [3.975, 8.746, 10.807], [10.487, 6.46, 11.043], [1.958, 7.609, 12.392], [9.32, 8.074, 6.574], [2.61, 7.685, 8.659], [4.846, 8.746, 6.33], [6.202, 2.205, 7.59], [6.778, 5.261, 6.791], [8.402, 8.197, 13.688], [9.443, 6.507, 6.946], [9.87, 1.443, 10.27], [3.314, 2.832, 15.062], [1.699, 2.822, 7.781], [9.465, 6.393, 8.577], [7.808, 2.2, 5.539], [0.475, 6.873, 12.538], [5.739, 6.985, 11.139], [3.26, 8.761, 6.107], [9.77, 4.106, 10.05], [5.09, 1.649, 5.274], [9.194, 1.832, 6.316], [2.893, 1.684, 9.922], [2.374, 8.716, 11.24], [9.324, 9.931, 8.469], [7.985, 5.866, 10.666], [3.969, 6.852, 8.973], [2.619, 8.9, 7.585], [6.53, 4.688, 8.291], [2.953, 1.568, 12.716], [3.982, 3.739, 16.266], [3.077, 2.262, 8.417], [6.088, 8.315, 7.237], [6.265, 6.781, 6.746], [9.467, 5.701, 10.053], [1.22, 3.044, 11.385], [3.602, 1.123, 5.76], [3.794, 3.671, 11.467], [8.343, 5.433, 6.446], [1.749, 6.509, 7.947], [9.967, 8.039, 13.126], [0.508, 5.603, 13.491], [5.746, 3.326, 8.668], [8.775, 0.878, 9.136], [4.967, 7.738, 9.974], [5.972, 8.356, 8.869], [3.092, 10.142, 5.257], [4.138, 3.494, 8.518], [1.69, 8.172, 15.474], [0.67, 7.556, 22.452], [0.719, 9.307, 24.406], [9.548, 7.298, 19.421], [2.085, 9.305, 22.932], [4.245, 2.65, 17.467], [4.114, 9.356, 17.284], [7.333, 2.298, 22.95], [0.732, 7.56, 20.274], [5.922, 0.553, 22.462], [4.434, 1.414, 14.171], [5.505, 4.078, 15.847], [9.925, 4.049, 24.042], [5.952, 1.246, 15.499], [8.777, 9.303, 24.472], [0.496, 3.802, 20.284], [1.966, 2.253, 20.841], [8.445, 4.048, 22.663], [9.356, 5.941, 16.915], [7.333, 5.799, 22.95], [3.52, 9.303, 24.466], [8.779, 5.803, 24.472], [2.084, 2.304, 22.929], [7.258, 9.467, 20.694], [6.35, 7.758, 20.217], [4.411, 3.787, 19.94], [3.719, 10.092, 14.419], [7.337, 9.3, 22.946], [1.86, 9.308, 20.813], [4.465, 7.914, 19.82], [5.963, 2.299, 24.422], [5.918, 4.048, 22.464], [2.083, 5.805, 22.932], [3.199, 7.556, 22.648], [1.561, 5.744, 20.655], [8.448, 7.55, 22.658], [9.923, 7.551, 24.042], [6.311, 3.947, 20.277], [1.608, 3.512, 18.631], [5.919, 7.544, 22.463], [8.778, 2.298, 24.475], [9.926, 0.552, 24.041], [5.964, 5.797, 24.422], [3.596, 8.507, 15.589], [0.668, 4.054, 22.45], [3.336, 9.46, 19.081], [4.355, 0.57, 19.65], [6.98, 5.845, 20.714], [0.721, 2.304, 24.407], [6.762, 2.65, 16.78], [1.949, 0.563, 18.705], [4.666, 4.052, 24.044], [5.963, 9.301, 24.413], [3.333, 2.186, 19.198], [6.951, 7.343, 18.37], [3.202, 0.553, 22.646], [9.344, 4.589, 19.782], [4.667, 7.552, 24.044], [7.434, 1.052, 18.071], [7.593, 6.796, 13.126], [0.741, 0.539, 20.31], [3.198, 4.057, 22.648], [0.719, 5.803, 24.408], [8.139, 0.698, 19.857], [0.673, 0.558, 22.45], [4.668, 0.551, 24.042], [9.841, 1.995, 20.233], [7.188, 2.263, 20.798], [8.45, 0.551, 22.655], [8.426, 5.852, 18.588], [3.521, 2.304, 24.458], [3.521, 5.806, 24.463], [9.271, 2.798, 12.415], [9.77, 9.98, 19.555], [8.18, 3.359, 15.779], [7.718, 9.507, 13.159], [6.928, 4.191, 18.367], [1.196, 10.044, 13.87], [3.317, 5.815, 18.855], [6.947, 5.963, 15.483], [1.838, 7.872, 18.657], [9.551, 4.528, 14.63], [1.121, 0.023, 9.281], [7.6, 0.977, 12.038], [3.094, 5.026, 16.603], [10.359, 8.554, 16.925], [6.619, 9.486, 16.43], [10.489, 0.509, 15.774], [9.775, 1.842, 14.333], [5.258, 7.56, 15.397], [0.884, 5.186, 16.637], [1.795, 4.015, 14.05], [0.666, 2.154, 16.978]]}, "run_times": ["melt and quench of 2 cells with the learned potential PET-MAD, 64 runs (165 atoms): 2,866 to 7,043 s each on 4 vCPUs (AMD EPYC, Intel Xeon).", "r²SCAN relaxation, 124 runs (165 atoms): 115 to 1,288 s each on 16 vCPUs (AMD EPYC, Intel Xeon).", "HSE06 single point, 4 runs (165 atoms): 513 to 999 s each on 16 vCPUs (AMD EPYC, Intel Xeon)."]}